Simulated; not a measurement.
{"step": "SiCHCH2* → CH2CH* + Si*", "face": "η₂-CuAl(001)", "about": "Part of a network of reactions for the thermal atomic layer deposition of CuAl on itself. The slab was cut from the crystal at rev-vdW-DF2's lattice (a = 12.064, b = 4.085, c = 6.914 Å), and is 11.3 Å thick, with its lowest 70% of atoms held and Al and Cu outermost. That cell is monoclinic, with β = 124.9°. In rev-vdW-DF2 it had the lowest surface energy of 43 endings of 6 low-index faces that aren't polar, each in its smallest cell, at chemical potentials midway between those of the film's equilibria with its two neighbouring solids. In rev-vdW-DF2's tests of this slab with Cl, CO and an adatom, a finer k-mesh than the energies' moved an energy of adsorption by up to 0.02 eV (1.6%), a wider cell (where the site was the same) by 0.01 eV (1.1%), and more held layers by 0.05 eV (3.6%), where the percentages are of those energies' mean size. The film is taken to be this form of the crystal, though it may grow in another, or be amorphous.", "method": "Plane-wave PAW DFT in our DFT code. rev-vdW-DF2 made the structures and vibrations, from starts that learned potentials proposed, and r²SCAN+rVV10, optB88-vdW and RPBE are single points on those structures. optB88-vdW is close kin to rev-vdW-DF2, so their agreement shows little, and RPBE has no dispersion, so it binds large fragments too weakly. A star marks what is adsorbed. Each fragment is alone in its cell on a clean face, where a film that grows is crowded and rough. Energies are electronic, with no zero-point energy unless they say so. The slab is Al60Cu55, with its lowest 80 atoms held, in a cell of 1.23 nm² by 27.5 Å, with a dipole correction. Its k-mesh is 2×2 shifted for structures and 3×3 shifted for energies, which are extrapolated from a Gaussian smearing of 0.2 eV. Each energy had a search for lower electronic states. rev-vdW-DF2's also tested for a magnet, and the other methods have spin only where it found one. Wavenumbers are with the slab held still, so by the reduced mass the stretch of a bond to one of its atoms is too low, by up to about half where that atom is much the lighter. Reactants and products are each at their lowest found, and apart, from runs that aren't among those timed here. Atoms count as bonded within 1.22 times the sum of their covalent radii plus 0.1 Å, and hollows of different stacking aren't told apart.", "search": "The learned potential PET-MAD began 18 scans and 40 guesses with the bonds half made, and refined the lowest, which it also tried at 24 other places. Another learned potential climbed from 32 copies of the lowest tops. DFT tried 4 of the lowest paths, and a lower one may exist. Moves between sites and conformers are taken to be faster than the step. One calculator jumped between all these structures, which is the likely cause of any warning on its trajectory's energy.", "known_errors": ["Against 15 barriers of small molecules on Ru, Rh, Ir and NiAl, derived from measurements (three are those of functionals that match molecular beams, one of them RPBE), the mean absolute error was 0.41 eV (46% of the mean size) in rev-vdW-DF2, 0.50 (55%) in r²SCAN+rVV10, 0.35 (39%) in optB88-vdW and 0.16 (18%) in RPBE. On average rev-vdW-DF2 put the 7 from the gas 0.56 eV (77%) too low, the 5 splittings on the surface 0.29 eV (31%) too low and the 3 recombinations 0.28 eV (22%) too high. In rev-vdW-DF2, 29 differences between them of over 0.2 eV (0.87 on average) were 58% off, and 86% had the right sign. So rev-vdW-DF2 missed our pass mark (0.2 eV and 25%, with differences under 50% off and 85% right in sign). RPBE met it. Trends between faces are barely tested. No measured case had a halogen, a precursor or a large ligand, or was on Mo or a silicide.", "A random 162 steps were searched again on PET-MAD alone, about three times as hard and from another seed. In rev-vdW-DF2 its top was over 0.1 eV lower (about 14% of a typical barrier) in 24, and that much higher in 11. Only 10 of the lower ones were converged saddles that lead to the products, and those were at most 0.5 eV lower.", "As a test of the program alone, VASP made r²SCAN+rVV10 single points on the same structures for 1099 steps of smaller fragments without spin. Its barriers differed from our DFT code's by a mean 0.004 eV (0.6% of their mean size), and by at most 0.03."], "outcome": "The top is a saddle that was converged on DFT's forces, with a negative curvature along its mode. DFT relaxations from its two sides gave the structures before and after it. Those could stop at 0.05 eV/Å, so either may be a shelf and no true minimum.", "top_above_the_reactants_eV": {"rev-vdW-DF2": 0.54, "r²SCAN+rVV10": 0.58, "optB88-vdW": 0.51, "RPBE": 0.53, "range": "0.07 eV, 13% of their mean size (0.07 eV without RPBE)"}, "reaction_energy_eV": {"rev-vdW-DF2": -0.23, "r²SCAN+rVV10": -0.06, "optB88-vdW": -0.34, "RPBE": -0.23, "range": "0.28 eV, 130% of their mean size (0.28 eV without RPBE)", "signs": "agree"}, "rates": {"about": "By transition-state theory, at kT/h over the highest in free energy of the top and the two sides, with no tunnelling, diffusion or count of equivalent paths. Where two fragments meet, a constant is per site, and is to be multiplied by both coverages. The adsorbate's atoms vibrate harmonically on a rigid slab, with imaginary modes and those under 50 cm⁻¹ raised to that, which understates the entropy of what is loosely bound.", "°C": [200, 300, 400], "forward": {"rev-vdW-DF2_zero_point_change_to_the_top_eV": -0.03, "rev-vdW-DF2_prefactor_over_the_top_at_300_°C_per_s": "8.6e+12", "log10_rate_constant_per_s": {"rev-vdW-DF2": [7.5, 8.5, 9.2], "r²SCAN+rVV10": [7.0, 8.1, 8.9], "optB88-vdW": [7.8, 8.7, 9.4], "RPBE": [7.6, 8.6, 9.3], "range": [0.8, 0.6, 0.5], "range_without_RPBE": [0.8, 0.6, 0.5]}}, "backward": {"rev-vdW-DF2_zero_point_change_to_the_top_eV": -0.03, "rev-vdW-DF2_prefactor_over_the_top_at_300_°C_per_s": "1.5e+13", "log10_rate_constant_per_s": {"rev-vdW-DF2": [5.3, 6.7, 7.7], "r²SCAN+rVV10": [6.6, 7.8, 8.6], "optB88-vdW": [4.3, 5.9, 7.1], "RPBE": [5.3, 6.7, 7.7], "range": [2.3, 1.9, 1.5], "range_without_RPBE": [2.3, 1.9, 1.5]}}}, "in_rev-vdW-DF2": {"apart": {"SiCHCH2*": "C to 1 Al (×2); Si to 3 Al and 2 Cu", "CH2CH*": "C to 2 Al; C to 1 Al", "Si*": "Si to 3 Al and 2 Cu"}, "along_the_path": {"before": {"eV_against_the_top_on_the_structures_mesh": -0.49, "parting_C4–Si6_Å": 1.93, "bonded": "C to 1 Al (×2); Si to 3 Al and 2 Cu"}, "top": {"eV_against_the_top_on_the_structures_mesh": 0.0, "parting_C4–Si6_Å": 2.76, "bonded": "C to 1 Al (×2); Si to 3 Al and 2 Cu"}, "after": {"eV_against_the_top_on_the_structures_mesh": -0.26, "parting_C4–Si6_Å": 3.59, "bonded": "C to 1 Al; C to 2 Al; Si to 3 Al and 2 Cu"}}, "at_the_top": {"bonds_to_the_slab_Å": {"C1–Al(s)": [2.17], "C4–Al(s)": [1.97], "Si6–Cu(s)": [2.51, 2.65], "Si6–Al(s)": [2.52, 2.53, 2.62]}, "own_bonds_Å": {"C1–H2": 1.1, "C1–H3": 1.11, "C1–C4": 1.43, "C4–H5": 1.1}, "bader_charge_e": -1.94, "bader_charges_e": {"C1": -0.5, "H2": 0.02, "H3": 0.03, "C4": -0.68, "H5": 0.03, "Si6": -0.82}, "work_function_eV": {"clean": 4.09, "with_it": 4.23}, "d_band_centre_of_the_bonded_atoms_when_clean_eV": -3.68, "largest_move_of_a_slab_atom_Å": 0.38, "wavenumbers_cm-1": "146i 151 201 216 220 256 286 445 539 692 884 969 1136 1209 1386 2859 2956 3007", "structure_Å": "C1 0.00 0.00 2.12; H2 0.36 -0.41 3.07; H3 -1.04 -0.34 1.92; C4 0.25 1.38 1.83; H5 0.85 1.91 2.59; Si6 -2.05 2.82 1.35; Al(s) 0.40 -1.11 0.30; Al(s) 0.19 2.29 0.09; Cu(s) -1.95 2.79 -1.30; Al(s) -3.43 4.54 0.11; Cu(s) -0.87 4.62 0.06; Al(s) -3.10 0.85 0.17"}}, "run_times": ["a search for a fragment's poses with the learned potential PET-MAD (121 atoms): 799 s on 16 vCPUs (Intel Xeon).", "a search for a step's saddles with the learned potential PET-MAD (121 atoms): 1,206 s on 16 vCPUs (AMD EPYC).", "rev-vdW-DF2 search for a saddle and its ends in our DFT code, with the learned potential PET-MAD choosing the steps, 2 runs (121 atoms): 760 to 1,061 s each on 16 vCPUs (AMD EPYC).", "rev-vdW-DF2 relaxation of a slab in our DFT code (115 atoms): 109 s on 16 vCPUs (Intel Xeon).", "rev-vdW-DF2 single point on a slab in our DFT code, with a search for lower electronic states, 3 runs (115 to 121 atoms): 61 to 735 s each on 16 vCPUs (Intel Xeon).", "r²SCAN+rVV10 single point on a slab in our DFT code, with a search for lower electronic states, 2 runs (115 to 121 atoms): 171 to 296 s each on 16 vCPUs (AMD EPYC).", "optB88-vdW single point on a slab in our DFT code, with a search for lower electronic states, 2 runs (115 to 121 atoms): 56 to 266 s each on 16 vCPUs (AMD EPYC, Intel Xeon).", "RPBE single point on a slab in our DFT code, with a search for lower electronic states, 2 runs (115 to 121 atoms): 43 to 80 s each on 16 vCPUs (AMD EPYC).", "searches for saddles and their ends with a learned potential, and not DFT (121 atoms): 17 s on one shared H100.", "rev-vdW-DF2 force constants of an adsorbate by finite differences in our DFT code (121 atoms): 785 s on 16 vCPUs (Intel Xeon)."]}